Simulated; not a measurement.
{"formula": "PaAsSe", "space_group": "I4/mmm", "property": "relaxed structure and formation energy", "method": {"name": "r²SCAN", "program": "dft", "known_error": "On compounds of Pa to Cm in our tests, with or without rVV10, it missed over 50 measured formation enthalpies by 0.07 to 0.08 eV per atom and 147 volumes by 2.2% on average. Its competing phases and elements may have used any of our builds. Put on one zero, their energies agreed within 0.13 meV per atom in nine of ten, but about one magnetic run in fifty ended in another state."}, "notes": ["A learned potential took the relaxation's first steps, and DFT finished it. No distortion of lower symmetry was looked for, except any that an order of spins or orbitals brings, so the crystal may be unstable against one.", "The values with spin–orbit coupling rest on a further run, with no atom moved and the spins started along c. All the others leave it out. With Pa to Cm we haven't tested the coupling's effect on the formation energy against measurement, and it can differ much between functionals and between programs.", "The hull is built from a list of measured and predicted phases of these elements, in the same method. Most of those were relaxed by a learned potential and then loosely by DFT, which in a few left the potential's cell as it was.", "In our tests the cohesive energies of Th to Cm missed by up to 1 eV per atom.", "The states at the Fermi level are averaged over about 0.1 eV.", "Few compounds of Pa have been made, so a missing competing phase is likelier than usual.", "A partly filled 5f shell has several states in r²SCAN, and a calculation can end in one that is up to 0.1 eV per atom above the lowest, with another gap and another ranking of the magnetic orders. In our tests, r²SCAN's volumes for metals with moments on uranium, plutonium or americium ran from 6% too small to 15% too large.", "Protactinium has no stable isotope, so this crystal is radioactive.", "DFT can miss strong correlation in the 5f bands of protactinium, so the real states at the Fermi level may be quite different.", "r²SCAN can give a metal moments that are too large, or that the real one lacks, and can choose the wrong order."], "caution": "Some of these results are doubtful; see the notes after them.", "values": {"formation_energy_eV_per_atom": -1.318, "energy_above_hull_meV_per_atom": 33, "cohesive_energy_eV_per_atom": 5.24, "band_gap_eV": 0.0, "states_at_fermi_level_per_eV_per_atom": 0.46, "unenhanced_sommerfeld_coefficient_mJ_per_K2_per_mol_of_atoms": 1.07, "density_g_per_cm3": 9.43, "volume_Å3_per_atom": 22.6, "magnetic_order": "antiferromagnetic", "kind_of_order_is_decided_in_this_method": true, "net_moment_μB_per_formula_unit": 0.0, "formation_energy_with_spin_orbit_eV_per_atom": -1.326, "band_gap_with_spin_orbit_eV": 0.0, "states_at_fermi_level_with_spin_orbit_per_eV_per_atom": 0.76, "dimensions_of_bonding": 3, "is_polar": false, "nearest_neighbours_Å": {"As–As": 2.87, "Pa–As": 2.94, "Pa–Se": 3.01}, "neighbours": {"Pa": "4 As at 2.94 Å and 5 Se (4 at 3.01 and 1 at 3.05 Å)", "As": "4 As at 2.87 Å and 4 Pa at 2.94 Å", "Se": "5 Pa (4 at 3.01 and 1 at 3.05 Å)"}, "lowest_mixture_of_other_formulas": [{"formula": "PaAs2", "space_group": "P4/nmm", "share_of_atoms": 0.5, "formation_energy_eV_per_atom": -1.062, "structure_is_from": "the Materials Project"}, {"formula": "PaSe2", "space_group": "Pnma", "share_of_atoms": 0.5, "formation_energy_eV_per_atom": -1.641, "structure_is_by_analogy": true}], "energy_above_that_mixture_meV_per_atom": 33}, "structure": {"cell": {"a": 4.052, "c": 16.512}, "sites": [["Pa", "4e", 0, 0, 0.1294], ["As", "4c", 0, 0.5, 0], ["Se", "4e", 0, 0, 0.3144]], "relaxed_in": "r²SCAN", "before_relaxation": {"source": "a calculated one from the Open Quantum Materials Database", "space_group": "I4/mmm", "cell": {"a": 4.044, "c": 16.391}, "sites": [["Pa", "4e", 0, 0, 0.13], ["As", "4c", 0, 0.5, 0], ["Se", "4e", 0, 0, 0.3154]]}}, "notes_on_the_results": {"notes": ["Through its 4 As and 5 Se, Pa shares faces with 5 Pa, edges with 4 Pa, and corners with 8 Pa.", "The formation energy is relative to tetragonal Pa, black As (not its usual form) and trigonal Se.", "Another structure of this formula, one built by analogy with a form of UAsSe, in space group P4/nmm, is level with the crystal, and has nearly the same volume.", "The moments on protactinium are the spins alone, without the orbital moment, which opposes the spin and is usually as large or larger. The real moments on protactinium, and their order, may be quite different, and in many such metals they vanish.", "In its magnetic order, a distortion strains the crystal by up to 0.9%, which is averaged out in the structure that is given.", "Spin–orbit coupling's change in the states at the Fermi level is so large that it may come from a sharp peak in the density of states, and is then unreliable."]}, "run_times": {"relaxation_and_ground_state": ["The learned potential PET-MAD, first guess at the structure, which DFT may not use (6 atoms): 16 s on 4 vCPUs (AMD EPYC).", "r²SCAN single point, 9 runs: from 8 s (6 atoms, 400 k-points, light settings) to 33 s (6 atoms, 675 k-points, spin-polarised) on 4 vCPUs (Intel Xeon), summing to 3.4 min.", "r²SCAN single point, 8 runs (12 atoms, spin-polarised): from 10 s (200 k-points, light settings) to 78 s (288 k-points, light settings) on 16 vCPUs (Intel Xeon), summing to 4.4 min.", "r²SCAN relaxation, 3 runs (spin-polarised): from 27 s (6 atoms, 400 k-points, 6 steps) to 86 s (12 atoms, 405 k-points, 4 steps) on 16 vCPUs (Intel Xeon), summing to 2.6 min.", "r²SCAN single point (12 atoms, 288 k-points, spin-polarised, light settings): 65 s on 16 vCPUs (Intel Xeon).", "r²SCAN single point with band energies (12 atoms, 405 k-points, bands at 233 k-points, spin-polarised): 84 s on 16 vCPUs (Intel Xeon).", "r²SCAN single point with density of states (12 atoms, 80 k-points, 640-point k-mesh for the density of states, spin-polarised): 37 s on 16 vCPUs (Intel Xeon).", "r²SCAN+SOC single point with density of states (12 atoms, 80 k-points, 640-point k-mesh for the density of states): 2.9 min on 16 vCPUs (Intel Xeon).", "Together these used 3.7 vCPU-hours."]}}